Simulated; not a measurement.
{"formula": "CaY2Ru", "space_group": "P4/mmm", "property": "orbital make-up of the electronic states", "method": {"name": "r²SCAN, with Löwdin's projections of the states", "program": "our DFT code", "known_error": "In our tests on 61 crystals, our DFT code and VASP agreed within 0.05 eV on a centre and 1 point on a share nine times in ten, but another choice of orbitals often changes a share by 10 to 60% of itself, and typically moves a centre by 0.1 eV, or by 0.3 for an early metal's d and 0.7 for a metal's p."}, "notes": ["Our DFT code projects the states on free atoms' orbitals, made orthogonal by Löwdin's method, and our own script averages over energy, so counts and shares are approximate.", "A shell's centre is the mean energy of the middle 80% of its filled states, over all its element's atoms, and its marks are the means around their 10% and 90% points. Its count includes its share of the bonds, so a formally empty shell has one too.", "Energies are from the Fermi level, and states are counted down to −12 eV, or −17 for Y 4d. A shell may have gaps between its marks, so its centre is a mean and needn't be a level. Weight in a distant band can pull a mark far out, and the centre too.", "Densities of states are of both spins, and are converged to about 5%, except beside narrow peaks and in dips. Those at the Fermi level are averaged over about 0.1 eV, so beside a steep edge they take in its tail.", "The rest of the states lies in shells that aren't named, such as most elements' outer s, or in no orbital, as between the atoms. Most metals' empty p shells aren't projected on, so their neighbours' counts and shares take in part of that weight.", "The empty d shell of Ca is projected on for the shares, and not for the counts.", "The d shells of Ca and Y are wide enough to take in part of the neighbours' states, so their weight in the filled states and at the Fermi level can be too high."], "structure": {"cell": {"a": 3.451, "c": 9.575}, "sites": [["Ca", "1a", 0, 0, 0], ["Y", "2h", 0.5, 0.5, 0.3298], ["Ru", "1b", 0, 0, 0.5]], "relaxed_in": "r²SCAN", "starting_structure": "a calculated one from the Alexandria database"}, "values": {"filled_shells": {"Y 4d": {"electrons_per_atom": 2.0, "centre_eV": -1.57, "lower_mark_eV": -2.8, "upper_mark_eV": -0.3}, "Ru 4d": {"electrons_per_atom": 7.5, "centre_eV": -1.86, "lower_mark_eV": -2.7, "upper_mark_eV": -1.0}}, "states_at_the_fermi_level_per_eV_per_atom": null, "mean_states_per_eV_per_atom_in_ranges_from_the_fermi_level": {"−1.5 to 0 eV": 0.96, "−0.3 to 0 eV": 0.94, "0 to 0.3 eV": null, "0 to 1.5 eV": 0.98}, "shares_at_the_fermi_level_percent": {"Y 4d": 34, "Ca 3d": 33, "Ru 4d": 10, "the rest": 23}, "states_at_the_fermi_level_per_eV_per_atom_of_its_element": null}, "ground_state": {"method": "r²SCAN", "program": "our DFT code", "energy_above_hull_meV_per_atom": null, "magnetic_order": "antiferromagnetic"}, "notes_on_the_results": {"notes": ["No value is given for the states at the Fermi level, since the states vary too steeply with energy there for an average to describe them.", "No value is given for the mean density of states from 0 to 0.3 eV, since the k-mesh may be too coarse for it.", "Within 1.5 eV of the Fermi level the density of states, per eV and atom and averaged over about 0.1 eV, is highest (1.69) at +1.25 eV.", "The remaining notes are on the crystal's structure and ground state.", "The spin density's absolute value adds up to 1.05 μB per formula unit, and the moments within atomic spheres, without their signs, to 0.05. Before it's relaxed, this state lies 4.2 meV per atom below the one without spin, and 3.8 on a finer k-mesh. DFT often gives a metal weak moments that the real one lacks, so this one's may not be real.", "The energy above the hull has no value, since the competing phases weren't searched for spins that no one atom holds, which could lower them too. The crystal's state without spin lies at least 32 meV per atom above the hull, by our list of measured and predicted phases in the same method, and perhaps much more."]}, "run_times": {"this_property": ["Our DFT code, r²SCAN single point with density of states, 2 runs (4 atoms, 400 k-points, 2,527-point k-mesh for the density of states, spin-polarised): 2.3 to 2.4 min each on 4 vCPUs (Intel Xeon).", "Our DFT code, r²SCAN single point with density of states, 2 runs (4 atoms, 400 k-points, 2,527-point k-mesh for the density of states, spin-polarised): 83 s to 1.8 min each on 16 vCPUs (Intel Xeon).", "Together these used 70 vCPU-minutes.", "Of these, the runs added for the analysis of the shells (methods run: r²SCAN) used 38 vCPU-minutes.", "Of these, the runs added for the analysis of the Fermi level (methods run: r²SCAN) used 32 vCPU-minutes.", "A calculation may also rest on runs that weren't added for it."]}}